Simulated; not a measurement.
{"material": "amorphous SiO₂/largely crystalline HfO₂ with an oxide layer of 75% Ge and 25% Dy", "family": "dipole layers between amorphous silica and largely crystalline hafnia", "design": {"dopant": "Dy", "codopant": "Ge", "share": 75}, "added_cations_1e14_per_cm2": {"Dy": 1.81, "Ge": 5.44}, "method": "Learned potentials made this structure. NEP89 quenched the two films, and PET-MAD relaxed them, and then, with every mass set to 25 u, melted the middle of the stack at 5000 K, held it at 3200 K for 4.5 ps, cooled it to 1400 K in 9 ps and then to 100 K, and relaxed it. r²SCAN in our DFT code at 500 eV (PAW, Γ point, dipole correction) then relaxed it for up to 12 steps, towards 0.12 eV/Å. Atoms tagged 0 stayed where the potentials put them, and those tagged 2 moved as one body. The undoped stacks' and crystalline oxides' values were calculated beforehand in our DFT code, with the same PAW files. A threshold shift is the vacuum step of a blank, which is the same stack with a layer of HfO₂, less this stack's. The learned potential is poor for open 4f shells, so it melted Y in place of Dy, and only the DFT relaxation tells the two apart. There Dy is trivalent, with its 4f electrons held in the core, so their levels are left out of the gap.", "check_against_measurements": "This method missed its check: for six elements, differences between mean shifts were 0.32 V off, where 0.25 was allowed and predicting no change gives 0.44. That supports a large change's direction, and not its size. The other quantities are unchecked. Measured with Dy alone, in other stacks: about −0.25 V from a 1 nm cap, of which an unknown share reached the interface (Van Elshocht et al., Journal of Vacuum Science and Technology B 27, 209, 2009). No measured shift was compared for Ge.", "limits": "There is no silicon channel, gate metal or fixed charge, and the layer was put at the interface by hand. The potentials have no explicit long-range electrostatics. PET-MAD's energies favour large dipoles more than r²SCAN's do, so it probably exaggerates differences between layers. The slab's free faces can set its gap. The melt's height is fixed by an assumed volume for each oxide, which the added thickness mostly repeats.", "note": "This is one small glass. Its step scatters from glass to glass by 0.6 to 1.2 V, depending on the layer, so only the mean of many is a prediction. A state's shares are as our DFT code divides it among the atoms, and another division would give other shares.", "caution": "Some of these results are doubtful; see the notes after them.", "zero_of_the_shifts": "The blank only adds HfO₂ to HfO₂, which should shift nothing, yet its vacuum step lies 0.26 ± 0.05 V from that of the stack with no layer, for an unknown cause. So the zero of these shifts is unsure by about that much, and those from the blank were mostly more negative than the measured ones. This layer's mean shift is negative from the blank and positive from the stack with no layer, so the calculation doesn't show which way it moves a threshold.", "threshold_shift_of_all_cells_V": {"mean": -0.14, "standard_error": 0.072, "cells": 127, "mean_from_the_stack_with_no_layer": 0.128}, "r2SCAN": {"vacuum_step_hafnia_less_silica_eV": -1.042, "slab_gap_eV": 3.713, "highest_filled_state_shares": {"Si": 0.0, "O": 0.94, "Hf": 0.06, "Ge": 0.0, "Dy": 0.0}, "lowest_empty_state_shares": {"Si": 0.09, "O": 0.57, "Hf": 0.04, "Ge": 0.3, "Dy": 0.0}, "threshold_shift_V": -1.263, "largest_force_left_eV_per_angstrom": 0.084, "dopants": {"Dy": {"effective_coordination_number": 6.92, "oxygen_bond_angstrom": 2.347, "share_of_its_oxygens_on_Si": 0.29, "share_of_its_oxygens_on_Hf": 0.86}, "Ge": {"effective_coordination_number": 4.12, "oxygen_bond_angstrom": 1.78, "share_of_its_oxygens_on_Si": 0.56, "share_of_its_oxygens_on_Hf": 0.4}}, "Si_O_Si_bridges": 38, "oxygens_on_one_Si": 20, "O_O_bonds": 0}, "structure_from_the_learned_potentials": {"cell_angstrom": [10.5, 10.5, 29.0], "elements": "Si O Si Si Si O O Si O O Si O O O O O Si O Si O O O O Si O Si Si O O O O Si O O O Si Si Si O O O Si Si Si Si O Si O O O O O O Si O O Si O O O O O O O O O Si O O Si O O Hf Hf O O O O Hf O Hf O O O O O O O Hf O O O O Hf Hf O O O Hf Hf O O Hf Hf O O O Hf O O O O O O O Hf Hf O Hf O O O O O O O O Hf O Hf O Hf Hf O O Hf O Hf O Hf O Hf Hf O O O O Ge O O O Ge Ge Ge Ge O Ge O O O O Dy O Dy O O O", "tags": "00010100000110000111010101100011010000111011011010101100001101001110101121222121112211121121222212212221221122112221221111221112121121122122111111111111111111111111111", "positions_angstrom": [[4.517, 4.554, 6.094], [3.075, 4.313, 6.787], [4.161, 9.939, 6.111], [6.712, 8.905, 12.305], [8.043, 7.101, 6.176], [4.384, 0.864, 10.083], [4.951, 3.144, 5.437], [3.866, 0.668, 8.592], [1.1, 3.578, 8.454], [8.564, 9.489, 8.542], [5.426, 1.963, 6.454], [8.591, 0.949, 10.46], [7.808, 4.988, 13.842], [9.339, 2.092, 8.182], [1.422, 2.11, 6.346], [8.844, 5.83, 5.58], [1.598, 0.598, 6.927], [6.784, 7.281, 12.526], [4.678, 2.111, 11.084], [7.572, 9.128, 10.942], [9.036, 8.365, 6.238], [5.41, 5.948, 14.356], [6.899, 2.22, 7.02], [2.549, 4.375, 15.387], [2.257, 0.732, 8.405], [4.922, 5.095, 10.82], [8.747, 9.872, 10.108], [7.51, 6.721, 7.674], [4.508, 1.939, 7.808], [8.569, 0.456, 6.285], [2.338, 9.955, 11.451], [0.734, 10.164, 11.668], [5.689, 4.797, 7.2], [1.88, 2.908, 15.44], [2.621, 10.382, 5.891], [6.006, 6.187, 7.973], [9.541, 4.578, 6.295], [8.461, 1.982, 6.8], [3.765, 6.011, 11.487], [5.621, 5.86, 9.558], [10.288, 9.489, 10.52], [9.264, 9.726, 7.075], [6.533, 5.883, 13.282], [0.457, 7.984, 13.784], [1.624, 3.633, 6.901], [0.308, 1.247, 11.78], [9.459, 2.025, 11.296], [5.227, 0.574, 5.639], [7.133, 7.98, 15.997], [0.638, 4.596, 6.036], [1.622, 5.564, 15.956], [5.017, 7.252, 7.252], [4.034, 1.533, 16.074], [3.004, 8.668, 14.843], [9.304, 4.631, 7.929], [4.519, 5.859, 5.102], [5.155, 7.275, 5.625], [0.322, 10.137, 7.12], [3.497, 7.703, 13.616], [7.003, 1.016, 16.593], [6.736, 7.377, 5.242], [2.887, 4.733, 13.811], [4.384, 8.617, 5.204], [4.37, 9.854, 7.75], [1.118, 6.796, 12.861], [9.811, 3.345, 10.397], [8.345, 4.443, 15.345], [8.979, 3.137, 5.779], [0.343, 9.416, 13.039], [10.008, 3.449, 8.814], [6.152, 4.798, 12.004], [4.318, 3.608, 10.537], [3.754, 2.965, 22.377], [2.177, 6.744, 19.766], [8.997, 1.554, 21.892], [3.756, 1.593, 23.852], [2.006, 4.083, 22.075], [0.517, 1.062, 16.646], [0.255, 2.968, 22.373], [7.304, 2.884, 20.234], [5.457, 1.447, 19.721], [6.123, 2.755, 14.178], [5.502, 1.554, 21.891], [3.752, 6.852, 23.822], [5.655, 5.266, 18.268], [1.548, 5.181, 18.642], [7.151, 0.405, 19.618], [2.009, 9.34, 22.063], [7.406, 4.239, 18.626], [2.433, 10.211, 16.944], [7.254, 4.413, 23.896], [9.236, 5.316, 18.546], [3.751, 4.41, 23.898], [0.257, 8.223, 22.344], [5.502, 5.561, 23.461], [9.002, 4.08, 22.081], [4.44, 0.06, 18.885], [3.76, 9.649, 23.882], [9.007, 0.298, 23.469], [9.032, 1.46, 16.459], [5.502, 4.081, 22.085], [0.256, 4.413, 23.89], [7.257, 8.219, 22.348], [3.63, 4.343, 18.48], [0.253, 6.853, 23.815], [5.5, 6.808, 21.869], [3.696, 6.581, 18.139], [8.923, 6.914, 19.78], [5.511, 9.337, 22.066], [2.006, 6.812, 21.865], [0.291, 7.58, 20.3], [1.409, 8.305, 15.1], [7.251, 1.595, 23.853], [0.258, 9.65, 23.882], [0.256, 1.594, 23.842], [8.879, 1.538, 19.769], [3.758, 8.22, 22.345], [7.251, 6.853, 23.824], [5.684, 2.469, 16.14], [3.739, 8.107, 20.18], [9.43, 5.445, 15.922], [9.104, 9.892, 15.957], [8.998, 6.809, 21.866], [7.261, 9.65, 23.887], [1.684, 8.028, 18.129], [2.37, 2.488, 18.126], [0.312, 2.472, 20.22], [2.006, 5.561, 23.454], [5.626, 8.13, 18.169], [7.251, 2.967, 22.378], [3.551, 2.569, 20.221], [5.418, 6.716, 19.717], [9.004, 5.561, 23.456], [9.336, 0.116, 18.428], [7.37, 8.153, 20.092], [5.509, 0.299, 23.47], [2.01, 1.556, 21.89], [0.206, 6.108, 17.267], [9.006, 9.338, 22.064], [2.01, 0.299, 23.467], [9.463, 7.625, 14.272], [3.662, 8.896, 18.074], [0.545, 9.707, 17.752], [7.245, 5.64, 20.064], [3.98, 8.337, 16.072], [7.472, 9.575, 13.582], [5.204, 9.509, 12.165], [6.945, 3.026, 12.725], [8.735, 2.659, 18.085], [8.913, 2.938, 15.187], [3.809, 5.35, 20.232], [8.263, 8.741, 14.928], [3.695, 10.363, 12.524], [1.914, 1.744, 19.798], [2.309, 1.545, 16.548], [1.426, 0.101, 19.372], [2.815, 6.243, 12.968], [3.936, 4.362, 16.338], [3.175, 10.142, 14.174], [8.618, 2.638, 12.538], [9.568, 7.889, 17.93], [5.331, 6.532, 16.41], [6.265, 2.149, 11.382], [7.452, 9.36, 17.943], [3.882, 1.613, 12.405], [7.07, 4.321, 16.401], [5.48, 2.852, 18.24]]}, "structure_after_r2SCAN": {"cell_angstrom": [10.5, 10.5, 29.0], "elements": "Si O Si Si Si O O Si O O Si O O O O O Si O Si O O O O Si O Si Si O O O O Si O O O Si Si Si O O O Si Si Si Si O Si O O O O O O Si O O Si O O O O O O O O O Si O O Si O O Hf Hf O O O O Hf O Hf O O O O O O O Hf O O O O Hf Hf O O O Hf Hf O O Hf Hf O O O Hf O O O O O O O Hf Hf O Hf O O O O O O O O Hf O Hf O Hf Hf O O Hf O Hf O Hf O Hf Hf O O O O Ge O O O Ge Ge Ge Ge O Ge O O O O Dy O Dy O O O", "tags": "00010100000110000111010101100011010000111011011010101100001101001110101121222121112211121121222212212221221122112221221111221112121121122122111111111111111111111111111", "positions_angstrom": [[4.517, 4.554, 6.094], [3.075, 4.313, 6.787], [4.161, 9.939, 6.111], [6.775, 8.923, 12.291], [8.043, 7.101, 6.176], [4.435, 0.876, 10.063], [4.951, 3.144, 5.437], [3.866, 0.668, 8.592], [1.1, 3.578, 8.454], [8.564, 9.489, 8.542], [5.426, 1.963, 6.454], [8.638, 0.953, 10.466], [7.879, 5.032, 13.818], [9.339, 2.092, 8.182], [1.422, 2.11, 6.346], [8.844, 5.83, 5.58], [1.598, 0.598, 6.927], [6.838, 7.301, 12.502], [4.745, 2.124, 11.063], [7.662, 9.121, 10.945], [9.036, 8.365, 6.238], [5.486, 5.996, 14.36], [6.899, 2.22, 7.02], [2.649, 4.453, 15.393], [2.257, 0.732, 8.405], [4.964, 5.107, 10.82], [8.809, 9.881, 10.103], [7.51, 6.721, 7.674], [4.508, 1.939, 7.808], [8.569, 0.456, 6.285], [2.409, 9.994, 11.418], [0.806, 10.202, 11.634], [5.689, 4.797, 7.2], [1.991, 2.983, 15.436], [2.621, 10.382, 5.891], [6.006, 6.187, 7.973], [9.541, 4.578, 6.295], [8.461, 1.982, 6.8], [3.803, 6.021, 11.47], [5.653, 5.874, 9.555], [10.367, 9.527, 10.474], [9.264, 9.726, 7.075], [6.59, 5.915, 13.271], [0.535, 8.039, 13.767], [1.624, 3.633, 6.901], [0.371, 1.28, 11.75], [9.501, 2.037, 11.3], [5.227, 0.574, 5.639], [7.234, 8.049, 16.001], [0.638, 4.596, 6.036], [1.718, 5.643, 15.952], [5.017, 7.252, 7.252], [4.144, 1.625, 16.107], [3.1, 8.71, 14.812], [9.304, 4.631, 7.929], [4.519, 5.859, 5.102], [5.155, 7.275, 5.625], [0.322, 10.137, 7.12], [3.588, 7.742, 13.587], [7.096, 1.1, 16.632], [6.736, 7.377, 5.242], [2.975, 4.789, 13.814], [4.384, 8.617, 5.204], [4.37, 9.854, 7.75], [1.192, 6.85, 12.845], [9.81, 3.361, 10.393], [8.435, 4.537, 15.332], [8.979, 3.137, 5.779], [0.414, 9.461, 13.005], [10.008, 3.449, 8.814], [6.191, 4.819, 12.004], [4.387, 3.618, 10.509], [3.874, 3.16, 22.372], [2.284, 6.908, 19.768], [9.117, 1.749, 21.887], [3.876, 1.787, 23.846], [2.126, 4.278, 22.07], [0.61, 1.168, 16.68], [0.375, 3.163, 22.368], [7.429, 3.06, 20.233], [5.567, 1.586, 19.72], [6.194, 2.79, 14.185], [5.622, 1.749, 21.886], [3.872, 7.047, 23.817], [5.747, 5.384, 18.281], [1.655, 5.34, 18.648], [7.264, 0.572, 19.619], [2.129, 9.534, 22.058], [7.514, 4.388, 18.619], [2.532, 10.326, 16.961], [7.374, 4.608, 23.891], [9.353, 5.466, 18.54], [3.871, 4.605, 23.892], [0.377, 8.417, 22.338], [5.622, 5.756, 23.456], [9.122, 4.274, 22.076], [4.574, 0.192, 18.875], [3.88, 9.843, 23.876], [9.127, 0.493, 23.464], [9.128, 1.554, 16.466], [5.622, 4.275, 22.08], [0.376, 4.608, 23.885], [7.377, 8.414, 22.342], [3.715, 4.493, 18.494], [0.373, 7.047, 23.81], [5.62, 7.002, 21.864], [3.812, 6.724, 18.148], [9.04, 7.085, 19.77], [5.631, 9.532, 22.061], [2.126, 7.007, 21.86], [0.404, 7.777, 20.289], [1.505, 8.357, 15.07], [7.371, 1.789, 23.848], [0.378, 9.845, 23.876], [0.376, 1.788, 23.837], [8.982, 1.702, 19.761], [3.878, 8.415, 22.34], [7.371, 7.048, 23.819], [5.786, 2.555, 16.168], [3.857, 8.263, 20.171], [9.528, 5.541, 15.893], [9.155, 10.007, 15.917], [9.118, 7.004, 21.861], [7.381, 9.844, 23.882], [1.824, 8.18, 18.15], [2.469, 2.624, 18.13], [0.42, 2.664, 20.212], [2.126, 5.756, 23.449], [5.745, 8.249, 18.156], [7.371, 3.161, 22.373], [3.668, 2.754, 20.212], [5.53, 6.857, 19.717], [9.124, 5.755, 23.451], [9.431, 0.267, 18.425], [7.507, 8.334, 20.08], [5.629, 0.493, 23.465], [2.13, 1.751, 21.885], [0.295, 6.223, 17.247], [9.126, 9.532, 22.059], [2.13, 0.493, 23.462], [9.539, 7.7, 14.261], [3.794, 9.016, 18.055], [0.666, 9.853, 17.835], [7.365, 5.81, 20.044], [4.072, 8.41, 16.05], [7.512, 9.606, 13.57], [5.275, 9.536, 12.108], [6.998, 3.06, 12.725], [8.829, 2.8, 18.069], [8.986, 3.026, 15.19], [3.913, 5.511, 20.239], [8.342, 8.819, 14.92], [3.773, 10.387, 12.491], [2.018, 1.926, 19.814], [2.411, 1.648, 16.567], [1.526, 0.277, 19.422], [2.88, 6.286, 12.959], [4.026, 4.467, 16.353], [3.275, 10.183, 14.147], [8.667, 2.636, 12.552], [9.695, 8.037, 17.921], [5.447, 6.628, 16.411], [6.329, 2.17, 11.381], [7.551, 9.509, 17.938], [3.947, 1.636, 12.382], [7.16, 4.455, 16.389], [5.62, 2.969, 18.236]]}, "notes_on_the_results": {"known_limit": "Where our DFT code holds a lanthanide's 4f shell in the core, it uses pslibrary's PAW files with an added f projector. That projector was set by agreement with VASP, so a repeat in VASP isn't wholly independent. "}, "run_times": ["melt and quench of 2 cells with the learned potential PET-MAD, 64 runs (167 atoms): 2,056 to 4,812 s each on 4 vCPUs (AMD EPYC, Intel Xeon).", "r²SCAN relaxation in our DFT code, 127 runs (167 atoms): 103 to 2,742 s each on 16 vCPUs (AMD EPYC, Intel Xeon).", "HSE06 single point in our DFT code, 4 runs (167 atoms): 572 to 2,752 s each on 16 vCPUs (AMD EPYC, Intel Xeon)."]}